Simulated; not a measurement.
{"formula": "ScVFe", "space_group": "Imma", "property": "electric field gradients and quadrupole couplings", "method": {"name": "r²SCAN", "program": "dft", "known_error": "In our tests on 74 crystals, none a known magnet or with a U, 83 quadrupole couplings lay typically 10% from the measured ones, but small ones can be far off, and in four salts with nearly degenerate d orbitals Fe's Mössbauer splittings were mostly 1.6 to 3 times too large."}, "notes": ["The gradients are for atoms at rest. Vzz is the tensor's principal value of largest size. A coupling is the size of eQVzz/h, for the isotope's tabulated quadrupole moment Q (Stone, IAEA, INDC(NDS)-0833, 2021).", "The gradients are those of the magnetic state, whose order, uneven filling of the orbitals or slight distortion can give a site a gradient or an asymmetry that the structure's symmetry forbids. Where it makes a site's atoms differ, the largest is given. An NQR line leaves out the hyperfine field of that order, which would split it.", "The remaining notes are on the crystal's structure and ground state.", "r²SCAN puts the magnetic metals Cr, Fe and Co too low in energy beside many of their compounds, so one that has been made can seem unstable, most of all where that element is among its competing phases.", "r²SCAN can give a metal moments that are too large, or that the real one lacks, and can choose the wrong order."], "caution": "Some of these results are doubtful; see the notes after them.", "structure": {"cell": {"a": 5.142, "b": 5.183, "c": 7.148}, "sites": [["Sc", "4e", 0, 0.25, 0.628], ["V", "4c", 0.25, 0.25, 0.25], ["Fe", "4a", 0, 0, 0]], "relaxed_in": "r²SCAN", "starting_structure": "a calculated one from the Alexandria database"}, "values": {"sites": {"Sc": {"Vzz_1e21_V_per_m2": 1.15, "asymmetry": 0.59, "isotope": "45Sc", "quadrupole_coupling_size_MHz": 6.12, "highest_NQR_line_MHz": 1.26}, "V": {"Vzz_1e21_V_per_m2": -2.55, "asymmetry": 0.66, "Vzz_axis": "at 31° to its shortest bond (to Fe)", "isotope": "51V", "quadrupole_coupling_size_MHz": 3.2, "highest_NQR_line_MHz": 0.655}, "Fe": {"Vzz_1e21_V_per_m2": -3.36, "asymmetry": 0.24}}}, "ground_state": {"method": "r²SCAN", "program": "dft", "energy_above_hull_meV_per_atom": 39, "magnetic_order": "ferrimagnetic"}, "notes_on_the_results": {"notes": ["By Löwdin's projections, V's d orbitals hold 3.99 electrons, and dxy + dx²−y² − (dxz + dyz)/2 − dz² is 0.00, with z along the axis of Vzz. These counts move charge from anions to cations, so they compare only between sites with like neighbours, and to about 0.03 electron. A positive imbalance makes Vzz more positive, but uneven p orbitals, which aren't counted, often outweigh it.", "At Sc and Fe, a coarser mesh of k-points may change the gradient by up to a quarter, or by 0.04 × 10²¹ V/m² where it is small."]}, "run_times": {"this_property": ["r²SCAN single point with electric field gradients, 2 runs (6 atoms, spin-polarised): 35 s (2,000 k-points) and 64 s (16×16×16 k-mesh) on 16 vCPUs (AMD EPYC).", "r²SCAN single point (6 atoms, 10×10×10 k-mesh, spin-polarised): 21 s on 16 vCPUs (AMD EPYC).", "Together these used 32 vCPU-minutes."]}}